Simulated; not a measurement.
{"fragment": "HCO", "formula": "CHO", "face": "ε-TaN(10-11)", "about": "Part of a network of reactions for the thermal atomic layer deposition of TaN on itself. The slab was cut from the crystal at rev-vdW-DF2's lattice (a = 5.210, c = 2.913 Å), and is 9.2 Å thick, with its lowest 58% of atoms held and N outermost. In rev-vdW-DF2 it had the lowest surface energy of 12 endings with the film's own formula, of 4 low-index faces that aren't polar, each in its smallest cell. In rev-vdW-DF2's tests of this slab with Cl, CO and an adatom, a finer k-mesh than the energies' moved an energy of adsorption by up to 0.02 eV (0.7%), a wider cell (where the site was the same) by 0.006 eV (0.3%), and more held layers by 0.03 eV (1.1%), where the percentages are of those energies' mean size. Vibrations are taken on a rigid slab, so by the reduced mass the stretch of a bond to one of its N, other than H's, can be a quarter or more too low. The film is taken to be this form of the crystal, though it may grow in another, or be amorphous.", "method": "Plane-wave PAW DFT. rev-vdW-DF2 made the structures and vibrations, from starts that learned potentials proposed, and r²SCAN+rVV10, optB88-vdW and RPBE are single points on those structures. optB88-vdW is close kin to rev-vdW-DF2, so their agreement shows little, and RPBE has no dispersion, so it binds large fragments too weakly. A star marks what is adsorbed. Each fragment is alone in its cell on a clean face, where a film that grows is crowded and rough. Energies are electronic, with no zero-point energy unless they say so. The slab is Ta48N48, with its lowest 56 atoms held, in a cell of 1.12 nm² by 25 Å, with a dipole correction. Its k-mesh is 2×2 shifted for structures and 3×3 shifted for energies, which are extrapolated from a Gaussian smearing of 0.2 eV. Each energy had a search for lower electronic states. rev-vdW-DF2's also tested for a magnet, and the other methods have spin only where it found one. Free molecules and solids were relaxed in rev-vdW-DF2 too, in cells and meshes of their own, and each method has one cutoff for them and the slab. Atoms count as bonded within 1.22 times the sum of their covalent radii plus 0.1 Å, and hollows of different stacking aren't told apart. Wavenumbers are with the slab held still, so by the reduced mass the stretch of a bond to one of its atoms is too low, by up to about half where that atom is much the lighter.", "search": "The learned potential PET-MAD relaxed 40 starts, which were made by docking it at random sites. It then tried 16 changes to the lowest. Another learned potential relaxed 96 more starts. DFT relaxed 4 of the proposed structures.", "known_errors": ["Against 9 binding energies of H, O and small molecules on Ru, Rh and Ir, derived from measurements, the mean absolute error was 0.33 eV (29% of the mean size) in rev-vdW-DF2, 0.49 (43%) in r²SCAN+rVV10, 0.33 (29%) in optB88-vdW and 0.29 (25%) in RPBE. In rev-vdW-DF2, all of them were too strong. RPBE's error is mostly that of NH₃ and two alkanes, which it binds too weakly or not at all. In rev-vdW-DF2, 7 differences between them of over 0.2 eV (0.61 on average) were 25% off, and 100% had the right sign. So rev-vdW-DF2 missed our pass mark (0.2 eV and 25%, with differences under 50% off and 85% right in sign). Trends between faces are barely tested. No measured case had a halogen, a precursor or a large ligand, or was on Mo or a compound.", "A random 75 early fragments were searched again, about three times as hard and from another seed. In rev-vdW-DF2 that found a state over 0.1 eV lower (3% of a mean formation energy) in 6 of them, by at most 0.8 eV. The larger ones among them had had about 50 to 65 starts on PET-MAD, where later ones have 112."], "first_starts_that_became_something_else_on_PET-MAD": {"CO* + H*": 3}, "formation_energy_eV": {"reaction": "CH4(g) + H2O(g) → HCO* + 2.5 H2(g)", "rev-vdW-DF2": -0.61, "r²SCAN+rVV10": -0.67, "optB88-vdW": -0.71, "RPBE": 0.17, "range": "0.88 eV, 163% of their mean size (0.10 eV without RPBE)", "signs": "differ, but only by RPBE's"}, "in_rev-vdW-DF2": {"bonded": "C to 3 Ta; O to 2 Ta", "bonds_to_the_slab_Å": {"C1–Ta(s)": [2.2, 2.42, 2.56], "O3–Ta(s)": [2.07, 2.22]}, "own_bonds_Å": {"C1–H2": 1.1, "C1–O3": 1.41}, "bader_charge_e": -1.31, "bader_charges_e": {"C1": -0.27, "H2": 0.05, "O3": -1.09}, "work_function_eV": {"clean": 4.28, "with_it": 4.25}, "d_band_centre_of_the_bonded_atoms_when_clean_eV": 0.94, "largest_move_of_a_slab_atom_Å": 0.15, "wavenumbers_cm-1": "258 298 347 458 551 792 966 1195 2976", "poses_and_their_eV_above_it_on_the_structures_mesh": [["C to 3 Ta; O to 2 Ta", 0.0], ["C to 2 Ta; O to 2 Ta", 0.21], ["C to 2 Ta; O to 3 Ta", 0.36]], "structure_Å": "C1 0.00 0.00 0.56; H2 0.35 -0.38 1.53; O3 -1.08 0.89 0.73; Ta(s) 1.24 -0.41 -1.21; Ta(s) -2.17 -0.36 -0.75; Ta(s) -0.03 2.16 -0.52"}, "run_times": ["a search for a fragment's poses with the learned potential PET-MAD (99 atoms): 122 s on 16 vCPUs (AMD EPYC).", "relaxations with a learned potential, and not DFT (99 atoms): 16 s on one shared H100.", "rev-vdW-DF2 relaxation of a slab, 5 runs (96 to 99 atoms): 72 to 226 s each on 16 vCPUs (AMD EPYC, Intel Xeon).", "rev-vdW-DF2 single point on a slab, with a search for lower electronic states, 3 runs (96 to 99 atoms): 51 to 1,693 s each on 16 vCPUs (Intel Xeon).", "r²SCAN+rVV10 single point on a slab, with a search for lower electronic states, 2 runs (96 to 99 atoms): 282 to 514 s each on 16 vCPUs (AMD EPYC, Intel Xeon).", "optB88-vdW single point on a slab, with a search for lower electronic states, 2 runs (96 to 99 atoms): 78 to 132 s each on 16 vCPUs (AMD EPYC).", "RPBE single point on a slab, with a search for lower electronic states, 2 runs (96 to 99 atoms): 98 to 153 s each on 16 vCPUs (AMD EPYC, Intel Xeon).", "rev-vdW-DF2 force constants of an adsorbate by finite differences in the DFT code (99 atoms): 605 s on 16 vCPUs (Intel Xeon)."]}